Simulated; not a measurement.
{"step": "Ti(NH)F2* → Ti(HF)NF*", "face": "TiN(100)", "about": "Part of a network of reactions for the thermal atomic layer deposition of TiN on itself. The slab was cut from the crystal at rev-vdW-DF2's lattice (a = 4.230 Å), and is 6.4 Å thick, with its lowest 50% of atoms held and N and Ti outermost. In rev-vdW-DF2 it had the lowest surface energy of 6 endings with the film's own formula, of 6 low-index faces that aren't polar, each in its smallest cell. In rev-vdW-DF2's tests of this slab with Cl, CO and an adatom, a finer k-mesh than the energies' moved an energy of adsorption by up to 0.03 eV (1.4%), a wider cell (where the site was the same) by 0.010 eV (0.5%), and more held layers by 0.12 eV (6.2%), where the percentages are of those energies' mean size. Its low work function can bring the program's warning of density in the vacuum, but 7.5 Å more vacuum moved the energies of NH₃, NH₂ and Br by under 0.001 eV (0.1% of their binding). Vibrations are taken on a rigid slab, so by the reduced mass the stretch of a bond to one of its N, other than H's, can be a quarter or more too low.", "method": "Plane-wave PAW DFT in our DFT code. rev-vdW-DF2 made the structures and vibrations, from starts that learned potentials proposed, and r²SCAN+rVV10, optB88-vdW and RPBE are single points on those structures. optB88-vdW is close kin to rev-vdW-DF2, so their agreement shows little, and RPBE has no dispersion, so it binds large fragments too weakly. A star marks what is adsorbed. Each fragment is alone in its cell on a clean face, where a film that grows is crowded and rough. Energies are electronic, with no zero-point energy unless they say so. The slab is Ti48N48, with its lowest 48 atoms held, in a cell of 1.07 nm² by 25 Å, with a dipole correction. Its k-mesh is 2×2 shifted for structures and 3×3 for energies, which are extrapolated from a Gaussian smearing of 0.2 eV. Each energy had a search for lower electronic states. rev-vdW-DF2's also tested for a magnet, and the other methods have spin only where it found one. Wavenumbers are with the slab held still, so by the reduced mass the stretch of a bond to one of its atoms is too low, by up to about half where that atom is much the lighter. Reactants and products are each at their lowest found, and apart, from runs that aren't among those timed here. Atoms count as bonded within 1.22 times the sum of their covalent radii plus 0.1 Å, and hollows of different stacking aren't told apart.", "search": "The learned potential PET-MAD began 36 scans and 80 guesses with the bonds half made, and refined the lowest, which it also tried at 24 other places. Another learned potential climbed from 32 copies of the lowest tops. DFT tried 3 of the lowest paths, and a lower one may exist. Moves between sites and conformers are taken to be faster than the step. One calculator jumped between all these structures, which is the likely cause of any warning on its trajectory's energy.", "known_errors": ["Against 15 barriers of small molecules on Ru, Rh, Ir and NiAl, derived from measurements (three are those of functionals that match molecular beams, one of them RPBE), the mean absolute error was 0.41 eV (46% of the mean size) in rev-vdW-DF2, 0.50 (55%) in r²SCAN+rVV10, 0.35 (39%) in optB88-vdW and 0.16 (18%) in RPBE. On average rev-vdW-DF2 put the 7 from the gas 0.56 eV (77%) too low, the 5 splittings on the surface 0.29 eV (31%) too low and the 3 recombinations 0.28 eV (22%) too high. In rev-vdW-DF2, 29 differences between them of over 0.2 eV (0.87 on average) were 58% off, and 86% had the right sign. So rev-vdW-DF2 missed our pass mark (0.2 eV and 25%, with differences under 50% off and 85% right in sign). RPBE met it. Trends between faces are barely tested. No measured case had a halogen, a precursor or a large ligand, or was on Mo or a silicide.", "In all 26 whole reactions that were checked against tabulated enthalpies (of metal halides, carbonyls and RuO₄), all four methods put the way from the gaseous precursor to the film too far uphill, by a mean 1.6 to 1.9 eV a molecule (47% to 57% of the mean size). Their spread doesn't show this error, and how it's shared among the steps is unknown.", "A random 162 steps were searched again on PET-MAD alone, about three times as hard and from another seed. In rev-vdW-DF2 its top was over 0.1 eV lower (about 14% of a typical barrier) in 24, and that much higher in 11. Only 10 of the lower ones were converged saddles that lead to the products, and those were at most 0.5 eV lower.", "As a test of the program alone, VASP made r²SCAN+rVV10 single points on the same structures for 1099 steps of smaller fragments without spin. Its barriers differed from our DFT code's by a mean 0.004 eV (0.6% of their mean size), and by at most 0.03."], "outcome": "The top is a saddle that was converged on DFT's forces, with a negative curvature along its mode. DFT relaxations from its two sides gave the structures before and after it. Those could stop at 0.05 eV/Å, so either may be a shelf and no true minimum.", "top_above_the_reactants_eV": {"rev-vdW-DF2": 2.85, "r²SCAN+rVV10": 2.96, "optB88-vdW": 2.89, "RPBE": 2.84, "range": "0.12 eV, 4% of their mean size (0.11 eV without RPBE)"}, "reaction_energy_eV": {"rev-vdW-DF2": 2.66, "r²SCAN+rVV10": 2.63, "optB88-vdW": 2.67, "RPBE": 2.63, "range": "0.04 eV, 2% of their mean size (0.04 eV without RPBE)", "signs": "agree"}, "rates": {"about": "By transition-state theory, at kT/h over the highest in free energy of the top and the two sides, with no tunnelling, diffusion or count of equivalent paths. Where two fragments meet, a constant is per site, and is to be multiplied by both coverages. The adsorbate's atoms vibrate harmonically on a rigid slab, with imaginary modes and those under 50 cm⁻¹ raised to that, which understates the entropy of what is loosely bound.", "°C": [200, 300, 400], "forward": {"rev-vdW-DF2_zero_point_change_to_the_top_eV": -0.02, "rev-vdW-DF2_prefactor_over_the_top_at_300_°C_per_s": "1.2e+13", "log10_rate_constant_per_s": {"rev-vdW-DF2": [-17.0, -11.7, -8.0], "r²SCAN+rVV10": [-18.3, -12.8, -8.9], "optB88-vdW": [-17.5, -12.1, -8.3], "RPBE": [-17.0, -11.7, -8.0], "range": [1.3, 1.1, 0.9], "range_without_RPBE": [1.3, 1.1, 0.9]}}, "backward": {"rev-vdW-DF2_zero_point_change_to_the_top_eV": -0.01, "rev-vdW-DF2_prefactor_over_the_top_at_300_°C_per_s": "1.0e+13", "log10_rate_constant_per_s": {"rev-vdW-DF2": [11.1, 11.5, 11.8], "r²SCAN+rVV10": [9.5, 10.2, 10.7], "optB88-vdW": [10.8, 11.2, 11.5], "RPBE": [10.9, 11.3, 11.6], "range": [1.6, 1.3, 1.1], "range_without_RPBE": [1.6, 1.3, 1.1]}}}, "in_rev-vdW-DF2": {"apart": {"Ti(NH)F2*": "Ti to 1 N and 4 Ti; F to 1 Ti; N to 1 Ti", "Ti(HF)NF*": "Ti to 1 N and 4 Ti; F to 1 Ti; N to 1 Ti"}, "along_the_path": {"before": {"eV_against_the_top_on_the_structures_mesh": -2.85, "parting_N4–H5_Å": 1.02, "forming_F2–H5_Å": 3.64, "bonded": "Ti to 1 N and 4 Ti; F to 1 Ti; N to 1 Ti"}, "top": {"eV_against_the_top_on_the_structures_mesh": 0.0, "parting_N4–H5_Å": 3.27, "forming_F2–H5_Å": 0.94, "bonded": "Ti to 1 N and 4 Ti; F to 1 Ti; N to 1 Ti"}, "after": {"eV_against_the_top_on_the_structures_mesh": -0.12, "parting_N4–H5_Å": 3.48, "forming_F2–H5_Å": 0.98, "bonded": "Ti to 1 N and 4 Ti; F to 1 Ti; N to 1 Ti"}}, "at_the_top": {"bonds_to_the_slab_Å": {"Ti1–N(s)": [1.97], "Ti1–Ti(s)": [2.76, 2.93, 3.16, 3.22], "F3–Ti(s)": [2.15], "N4–Ti(s)": [1.93]}, "own_bonds_Å": {"Ti1–F2": 2.26, "Ti1–F3": 1.95, "Ti1–N4": 1.72, "F2–H5": 0.94}, "bader_charge_e": -0.35, "bader_charges_e": {"Ti1": 1.6, "F2": -0.72, "F3": -0.75, "N4": -1.2, "H5": 0.72}, "work_function_eV": {"clean": 3.17, "with_it": 2.93}, "d_band_centre_of_the_bonded_atoms_when_clean_eV": 0.79, "largest_move_of_a_slab_atom_Å": 0.3, "wavenumbers_cm-1": "175i 40 86 126 148 185 194 250 268 324 464 496 548 837 3743", "structure_Å": "Ti1 0.00 0.00 2.02; F2 0.13 -0.62 4.19; F3 1.94 0.09 2.08; N4 -0.54 1.63 2.04; H5 0.71 0.01 4.58; Ti(s) -0.56 1.94 0.14; Ti(s) 2.06 0.21 -0.06; Ti(s) -2.25 -0.66 -0.11; Ti(s) 0.31 -2.38 -0.14; N(s) -0.09 -0.22 0.06"}}, "run_times": ["a search for a fragment's poses with the learned potential PET-MAD (101 atoms): 326 s on 16 vCPUs (AMD EPYC).", "a search for a step's saddles with the learned potential PET-MAD (101 atoms): 2,764 s on 16 vCPUs (AMD EPYC).", "rev-vdW-DF2 search for a saddle and its ends in our DFT code, with the learned potential PET-MAD choosing the steps, 2 runs (101 atoms): 2,224 to 2,238 s each on 16 vCPUs (AMD EPYC, Intel Xeon).", "rev-vdW-DF2 relaxation of a slab in our DFT code (96 atoms): 72 s on 16 vCPUs (Intel Xeon).", "rev-vdW-DF2 single point on a slab in our DFT code, with a search for lower electronic states, 2 runs (96 atoms): 53 to 339 s each on 16 vCPUs (AMD EPYC, Intel Xeon).", "r²SCAN+rVV10 single point on a slab in our DFT code, with a search for lower electronic states, 2 runs (96 to 101 atoms): 141 to 425 s each on 16 vCPUs (AMD EPYC, Intel Xeon).", "optB88-vdW single point on a slab in our DFT code, with a search for lower electronic states, 2 runs (96 to 101 atoms): 53 to 144 s each on 16 vCPUs (AMD EPYC, Intel Xeon).", "RPBE single point on a slab in our DFT code, with a search for lower electronic states, 2 runs (96 to 101 atoms): 51 to 125 s each on 16 vCPUs (AMD EPYC, Intel Xeon).", "searches for saddles and their ends with a learned potential, and not DFT (101 atoms): 25 s on one shared H100.", "rev-vdW-DF2 single point on a slab in our DFT code, with a search for lower electronic states (101 atoms): 429 s on 32 vCPUs (AMD EPYC).", "rev-vdW-DF2 force constants of an adsorbate by finite differences in our DFT code (101 atoms): 2,745 s on 16 vCPUs (Intel Xeon)."]}